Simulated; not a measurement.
{"formula": "BiSc4Te2Se", "space_group": "P2/m", "property": "electric field gradients and quadrupole couplings", "method": {"name": "r²SCAN", "program": "dft", "known_error": "In our tests on 74 crystals, 83 quadrupole couplings of various elements lay typically 10% from the measured ones, and within 25% four times in five, though small ones can be far off."}, "notes": ["The gradients are for atoms at rest. Vzz is the tensor's principal value of largest size. A coupling is the size of eQVzz/h, for the isotope's tabulated quadrupole moment Q (Stone, IAEA, INDC(NDS)-0833, 2021, and for Bi arXiv:2503.19488). A site's number counts its element's sites in the structure's order. The gradients are calculated with harder PAW data than usual, which can change the gradients at elements other than Bi by about a tenth.", "Spin–orbit coupling is left out, which can move the gradients at and beside Bi and Te. In our tests it moved some heavy elements' by next to nothing, and Bi's in Bi₂Se₃ by over half."], "caution": "Some of these results are doubtful; see the notes after them.", "structure": {"cell": {"a": 7.145, "b": 4.092, "c": 7.142, "beta": 109.24}, "sites": [["Bi", "1a", 0, 0, 0], ["Sc", "2m", 0.2219, 0, 0.7219], ["Sc", "2n", 0.2335, 0.5, 0.2654], ["Te", "1e", 0.5, 0.5, 0], ["Te", "1g", 0.5, 0, 0.5], ["Se", "1f", 0, 0.5, 0.5]], "relaxed_in": "r²SCAN", "starting_structure": "a calculated one from the Alexandria database"}, "values": {"sites": {"Bi": {"Vzz_1e21_V_per_m2": -0.71, "asymmetry": 0.33, "Vzz_axis": "at 71° to its shortest bond (to Sc)", "isotope": "209Bi", "quadrupole_coupling_size_MHz": 7.29, "highest_NQR_line_MHz": 1.2}, "Sc1": {"Vzz_1e21_V_per_m2": -1.12, "asymmetry": 0.32, "isotope": "45Sc", "quadrupole_coupling_size_MHz": 5.97, "highest_NQR_line_MHz": 1.26}, "Sc2": {"Vzz_1e21_V_per_m2": 1.08, "asymmetry": 0.23, "isotope": "45Sc", "quadrupole_coupling_size_MHz": 5.74, "highest_NQR_line_MHz": 1.22}, "Te1": {"Vzz_1e21_V_per_m2": -3.48, "asymmetry": 0.99}, "Te2": {"Vzz_1e21_V_per_m2": -4.36, "asymmetry": 0.73}, "Se": {"Vzz_1e21_V_per_m2": -1.78, "asymmetry": 0.87}}}, "ground_state": {"method": "r²SCAN", "program": "dft", "energy_above_hull_meV_per_atom": 74, "magnetic_order": "none"}, "notes_on_the_results": {"notes": ["At Bi, a coarser mesh of k-points changes the gradient by 20%.", "By Löwdin's projections, Bi's p orbital along the axis of Vzz holds 1.37 electrons, and the two across it 1.36 each on average. These counts move charge from anions to cations, so they compare only between sites with like neighbours, and to about 0.03 electron. In our tests an imbalance of under 0.2 electron followed the gradient poorly.", "At Sc1, Sc2, Te1, Te2 and Se, a coarser mesh of k-points may change the gradient by up to a quarter, or by 0.04 × 10²¹ V/m² where it is small.", "Where the asymmetry is near 1, Vzz's sign and axis say little."]}, "run_times": {"this_property": ["r²SCAN single point with electric field gradients, 2 runs (8 atoms, 800 eV cutoff): 44 s (960 k-points) and 78 s (1,920 k-points) on 16 vCPUs (AMD EPYC).", "r²SCAN single point (8 atoms, 420 k-points): 15 s on 16 vCPUs (AMD EPYC).", "Together these used 37 vCPU-minutes."]}}